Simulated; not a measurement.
{"material": "amorphous In₁₈Ge₁₀Se₇₂", "family": "infrared chalcogenide glasses", "design": {"base": "Se", "second": "In", "second_percent": 18, "third": "Ge", "third_percent": 10, "fourth": null, "fourth_percent": 0}, "nominal_atomic_percent": {"Ge": 10.0, "In": 18.0, "Se": 72.0}, "method": "One cell of this glass, which learned potentials quenched from the melt and DFT then relaxed. One cell's values scatter about the glass's. The melts were cooled under a load, which was chosen to bring six trial glasses near their measured densities. So fast a quench leaves more disorder than a real glass has, and the composition may really crystallise or unmix. VASP then calculated the cells in r²SCAN+rVV10 at one k-point, without spin. A cell counts as relaxed if no force is over 0.15 eV/Å. A learned potential proposes how the ions follow a strain or a field, and directions in which it slides are pinned. That can leave one cell's modulus a fifth too high. The moduli are Voigt's averages, an upper bound. Neighbours are counted within 0.4 Å of the sum of their covalent radii but not across four-membered rings, and their means are over the atoms. The mean bond length averages each kind of bond's median. The formation energy is from the elements' crystals and molecules, whose runs had their own cutoff and k-meshes, with no correction. The electrons' responses are plain r²SCAN's. The spectrum is of independent electrons on a finer mesh, with the empty bands raised by HSE06's shift. Tauc's line is fitted where α is 100,000 to 400,000 per cm. The index is at 1550 nm, from that spectrum alone. The index leaves out the defects' absorption, below the Tauc gap or under 0.25 eV in r²SCAN. A nearly gapless cell's index can be a fifth from the others'.", "check_against_measurements": {"summary": "Against measurements on chalcogenide films and glasses, this method's mean error, and its root-mean-square error in a change, were: density 3% low and 4% (32 cases, and 1 with no value); Young's modulus 14% low and 20% (32 cases); index 7% high and 11% (18 cases); dielectric constant κ 4% high and 24% (8 cases, and 2 with no value); Tauc gap 22% low and 29% (27 cases). Over amorphous materials of all sorts, they were 1% high and 2% for 50 bond lengths, and 1% high and 13% for 53 coordination numbers. Between like materials the Tauc gap did no better than predicting no change. There were too few cases to judge dielectric constant κ. No formation energy or thermal conductivity was compared.", "properties": {"density": {"bar": "met", "least_change_taken_as_resolved": "10%"}, "Young's modulus": {"bar": "missed, with an error in a change of 20%, against a bar of 13% and 44% for predicting no change", "least_change_taken_as_resolved": "22%"}, "refractive index": {"bar": "missed, with an error in a change of 11%, against a bar of 3.5% and 22% for predicting no change", "least_change_taken_as_resolved": "13%"}, "mean bond length": {"bar": "missed, with an error in a change of 2.7% among films, against a bar of 2% and 22% for predicting no change", "least_change_taken_as_resolved": "4%"}, "mean coordination number": {"bar": "missed, with an error in a change of 13% (15% among films), against a bar of 10% and 69% for predicting no change", "least_change_taken_as_resolved": "17%"}}, "failed": {"Tauc gap, between like materials": "an error in a change of 29%, against a bar of 9% and 24% for predicting no change"}}, "atoms_in_the_cell": {"Ge": 10, "In": 18, "Se": 72}, "density_g_per_cm3": 4.884, "youngs_modulus_gpa": 23.233, "mean_coordination": 3.06, "mean_bond_length_angstrom": 2.569, "formation_energy_ev_per_atom": -0.29, "bulk_modulus_gpa": 18.127, "shear_modulus_gpa": 9.03, "failures": [], "structure_from_the_learned_potential": {"cubic_cell_side_angstrom": 14.118, "positions_angstrom": {"Ge": [[13.273, 13.267, 12.394], [1.428, 8.466, 13.869], [8.55, 7.805, 12.155], [8.333, 9.056, 8.864], [9.187, 0.582, 1.432], [6.201, 7.355, 3.67], [11.645, 10.52, 3.093], [11.654, 13.528, 9.092], [12.153, 8.721, 8.004], [7.552, 7.459, 0.914]], "In": [[2.395, 5.383, 1.822], [2.627, 2.332, 3.722], [10.87, 13.279, 4.88], [12.759, 5.56, 9.152], [11.442, 5.624, 5.771], [3.698, 5.371, 5.214], [1.368, 1.915, 0.073], [0.255, 5.484, 12.614], [11.363, 3.037, 3.176], [6.103, 1.329, 10.879], [13.262, 2.581, 11.039], [5.125, 8.594, 7.211], [4.589, 1.863, 7.192], [0.909, 12.93, 2.6], [8.164, 0.369, 8.026], [11.964, 2.419, 7.53], [0.842, 9.227, 10.408], [5.489, 12.592, 8.725]], "Se": [[14.061, 4.332, 0.854], [11.832, 12.027, 10.976], [6.073, 3.001, 12.814], [9.593, 11.176, 4.01], [4.323, 10.571, 5.748], [2.976, 6.785, 7.271], [8.76, 2.923, 1.154], [7.661, 13.643, 2.93], [3.7, 11.038, 9.706], [3.335, 13.589, 3.871], [2.325, 13.74, 13.263], [5.09, 11.838, 1.0], [7.283, 6.921, 9.298], [12.985, 10.838, 7.491], [6.763, 6.945, 5.905], [1.631, 3.314, 11.959], [0.784, 8.979, 2.02], [3.535, 3.048, 1.269], [4.988, 3.221, 4.759], [13.207, 11.902, 4.317], [6.383, 11.237, 13.277], [12.884, 3.439, 5.252], [1.386, 4.784, 4.132], [10.848, 1.482, 9.894], [4.84, 0.006, 0.598], [8.419, 3.202, 12.974], [6.362, 7.417, 12.984], [2.33, 10.551, 2.844], [7.471, 13.27, 10.37], [11.594, 11.13, 0.753], [9.109, 6.141, 10.558], [9.969, 8.549, 7.183], [2.063, 10.32, 5.29], [11.965, 4.814, 11.598], [4.66, 8.914, 9.815], [10.01, 12.583, 7.622], [2.941, 6.67, 13.762], [12.686, 1.235, 13.267], [1.163, 13.573, 11.208], [3.853, 7.323, 3.502], [1.221, 6.595, 10.171], [5.95, 1.017, 2.498], [0.058, 3.374, 8.706], [7.044, 9.207, 2.448], [1.142, 10.716, 8.264], [3.961, 0.721, 9.577], [13.816, 11.789, 0.201], [13.375, 0.028, 7.659], [9.761, 7.722, 0.072], [6.138, 3.861, 7.928], [0.393, 1.32, 2.535], [13.376, 7.774, 13.414], [10.255, 6.979, 3.906], [9.755, 1.38, 5.937], [6.093, 13.885, 6.487], [9.028, 3.065, 4.453], [7.117, 10.56, 7.518], [11.354, 0.486, 2.43], [2.193, 10.128, 12.437], [13.423, 7.026, 6.893], [12.061, 5.137, 1.829], [7.093, 5.601, 2.321], [2.071, 13.435, 5.872], [8.594, 11.585, 13.977], [10.465, 4.697, 7.958], [7.723, 2.73, 9.234], [12.197, 8.191, 3.28], [3.235, 5.654, 9.326], [12.438, 8.311, 10.316], [2.019, 1.644, 6.367], [8.867, 9.895, 11.004], [9.106, 13.795, 13.358]]}}, "structure_relaxed_by_dft": {"cubic_cell_side_angstrom": 14.232, "positions_angstrom": {"Ge": [[13.324, 13.463, 12.569], [1.361, 8.521, 14.019], [8.607, 7.936, 12.198], [8.478, 9.151, 8.858], [9.232, 0.474, 1.454], [6.345, 7.429, 3.683], [11.751, 10.579, 3.091], [11.797, 13.684, 9.188], [12.311, 8.804, 8.035], [7.617, 7.553, 0.862]], "In": [[2.864, 5.533, 1.959], [2.595, 2.43, 3.774], [10.854, 13.286, 4.962], [12.884, 5.642, 9.248], [11.553, 5.695, 5.811], [3.799, 5.491, 5.322], [1.161, 2.113, 0.174], [0.167, 5.481, 12.864], [11.414, 2.85, 3.263], [6.147, 1.318, 10.924], [13.344, 2.592, 11.114], [5.176, 8.695, 7.259], [4.662, 1.87, 7.249], [0.797, 13.109, 2.607], [8.27, 0.362, 8.138], [12.127, 2.476, 7.561], [0.802, 9.278, 10.568], [5.566, 12.672, 8.739]], "Se": [[13.973, 4.524, 1.125], [11.953, 12.189, 11.079], [6.104, 2.97, 12.906], [9.681, 11.127, 4.053], [4.428, 10.669, 5.719], [2.97, 6.946, 7.332], [8.69, 2.813, 1.22], [7.689, 13.624, 2.93], [3.819, 11.109, 9.863], [3.282, 13.776, 3.804], [2.193, 13.978, 13.587], [5.131, 11.97, 1.01], [7.45, 6.993, 9.245], [13.216, 10.925, 7.601], [6.795, 6.954, 5.93], [1.549, 3.349, 12.105], [0.866, 9.002, 2.092], [3.527, 3.076, 1.297], [5.003, 3.289, 4.804], [13.286, 11.963, 4.337], [6.448, 11.474, 13.376], [13.006, 3.526, 5.191], [1.483, 4.949, 4.105], [10.968, 1.519, 9.974], [4.734, 0.03, 0.784], [8.434, 3.224, 13.145], [6.411, 7.581, 13.054], [2.357, 10.724, 2.759], [7.522, 13.353, 10.445], [11.754, 11.019, 0.706], [9.168, 6.225, 10.646], [10.135, 8.761, 7.153], [2.173, 10.476, 5.169], [12.048, 4.843, 11.694], [4.818, 9.0, 9.91], [10.156, 12.66, 7.738], [2.784, 6.613, 13.838], [12.658, 1.309, 13.424], [1.147, 13.746, 11.46], [3.978, 7.478, 3.53], [1.237, 6.642, 10.295], [6.056, 1.002, 2.618], [0.081, 3.449, 8.767], [7.149, 9.286, 2.436], [1.235, 10.728, 8.423], [4.0, 0.67, 9.597], [13.903, 11.94, 0.239], [13.534, 0.061, 7.768], [9.824, 7.817, 0.013], [6.235, 3.86, 7.948], [0.296, 1.428, 2.641], [13.438, 7.86, 13.475], [10.417, 7.011, 3.856], [9.88, 1.369, 6.045], [6.217, 14.038, 6.52], [9.102, 3.026, 4.557], [7.194, 10.64, 7.532], [11.37, 0.287, 2.522], [2.234, 10.142, 12.591], [13.564, 7.098, 6.907], [11.643, 4.297, 1.116], [7.15, 5.682, 2.271], [2.133, 13.604, 5.875], [8.67, 11.633, 14.096], [10.593, 4.753, 8.018], [7.792, 2.755, 9.305], [12.364, 8.239, 3.344], [3.266, 5.823, 9.396], [12.496, 8.367, 10.346], [2.033, 1.674, 6.425], [8.969, 10.001, 11.016], [9.325, 13.813, 13.495]]}}, "run_times": ["melt and quench on a learned NEP in LAMMPS, and an anneal on PET-MAD-S 1.6, 6 runs (100 atoms): 680 to 1,076 s each on 4 vCPUs (AMD EPYC, Intel Xeon).", "r²SCAN+rVV10 relaxation in VASP, 6 runs (100 atoms): 520 to 1,828 s each on 16 vCPUs (AMD EPYC).", "r²SCAN response to a field in VASP, 3 runs (100 atoms): 3,188 to 5,350 s each on 16 vCPUs (AMD EPYC).", "r²SCAN+rVV10 force constants in VASP, 3 runs (100 atoms): 714 to 812 s each on 16 vCPUs (AMD EPYC).", "r²SCAN+rVV10 elastic constants in VASP, 6 runs (100 atoms): 1,041 to 3,039 s each on 16 vCPUs (AMD EPYC, Intel Xeon).", "HSE06 levels in VASP, 4 runs (100 atoms): 271 to 1,535 s each on 16 vCPUs (AMD EPYC).", "r²SCAN optical spectrum in VASP, 4 runs (100 atoms): 386 to 1,457 s each on 16 vCPUs (AMD EPYC, Intel Xeon).", "r²SCAN response to a field in VASP, with no result: 337 s on 16 vCPUs (AMD EPYC)."]}